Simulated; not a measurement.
{"property": "energy of a planar fault", "host": "GaN", "host_structure": "wurtzite", "fault": "inclusion of four cubically stacked layers on (0 0 0 1)", "series": ["The inclusion of four cubically stacked layers on (0 0 0 1) in wurtzite crystals", "Planar faults in wurtzite GaN"], "definition": "The energy is the excess over the perfect crystal, for each unit of the fault's area. The energy is the whole inclusion's, with both its faces.", "method": "r²SCAN, with plane waves and PAW, in a periodic cell of 44 atoms with no vacuum, and one fault in its 57 Å. The stacking defines the structure, so none was searched for. The atoms and the cell relaxed along the normal, keeping the threefold symmetry. The plane waves faded out smoothly about a cutoff of 510 eV, with Gaussian smearing of 0.01 eV, and energies are taken to zero width. It was relaxed on 9×9×1 k-points, and its energy is on 14×14×1 (generalised). The DFT code's search for lower electronic states ran on each final structure, and included magnetic ones. HSE06, PBEsol and LDA repeated it as single points on r²SCAN's structures, at 480, 480 and 480 eV. The structures were scaled by 1.000 for PBEsol and 0.991 for LDA, which brings the pure host to that functional's own volume. HSE06 took the coarser mesh, and its energies add r²SCAN's change from that to the finer one. TASK gave band edges alone. There is no spin–orbit coupling, and no vibration or temperature. Neighbours are listed out to 2.37 Å, or to 1.22 times the nearest one's distance if that is more.", "known_errors": "Against measured intrinsic, I2 and single Shockley faults in 20 semiconductors, the median error was 10% (6 mJ/m²) in r²SCAN, 11% in HSE06, 18% in PBEsol and 29% in LDA. r²SCAN missed by a factor of 1.7 to 4.6 in ZnO, where it was low, and in GaN, InN, BeO, ZnS and ZnSe, where it was high. Other stackings' energies weren't checked. Cells half as long again moved 14 faults' energies by 1.2 mJ/m² (0.5%) on average, and at most by 9 (2.5%).", "fault_energy_mJ_per_m2": {"r2SCAN": 107, "HSE06": 144, "PBEsol": 88.9, "LDA": 83.6}, "agreement": "The methods agree on the sign. They span 60.4, or 57% of their mean size.", "band_edges": {"about": "These are one-electron levels of the repeated cell, with no exciton. Each shift is from the perfect crystal's edge, aligned by the atoms' potentials midway between faults, and a narrowing over the gap means that the bands overlap. r²SCAN looked for the edges at the crystal's valleys and along lines of the plane's zone, and the other functionals took its best k-points, which are in the cell's first two reciprocal vectors. A share is a level's within 9 Å of a fault's middle, where 32% of the atoms lie. A level that the fault binds weakly or repels depends on the faults' spacing, and on the field that their steps of potential leave between them. A shift away from the gap comes from the repetition, and a lone fault has none. Against 12 measured falls of an exciton's energy at stacking faults, HSE06's narrowing had a median error of 23% (0.03 eV). It was within 15% for six of seven faults in 4H-SiC and 78% too large for the (4,1) fault, and 31 to 52% too small in GaN, ZnO and GaAs. Other boundaries' levels weren't checked. Cells half as long again moved five narrowings by 0.02 eV (14%) on average, and more than doubled 3C-SiC's, which is polar.", "HSE06": {"perfect_gap_eV": 3.214, "narrowing_eV": 0.185, "last_filled_level": {"shift_eV": 0.096, "share_near_a_fault": 0.47, "k_in_the_plane": [0.0, 0.0]}, "first_empty_level": {"shift_eV": -0.09, "share_near_a_fault": 0.55, "k_in_the_plane": [0.0, 0.0]}}, "r2SCAN": {"perfect_gap_eV": 2.367, "narrowing_eV": 0.168, "last_filled_level": {"shift_eV": 0.089, "share_near_a_fault": 0.47, "k_in_the_plane": [0.0, 0.0]}, "first_empty_level": {"shift_eV": -0.078, "share_near_a_fault": 0.52, "k_in_the_plane": [0.0, 0.0]}}, "TASK": {"perfect_gap_eV": 3.11, "narrowing_eV": 0.215, "last_filled_level": {"shift_eV": 0.109, "share_near_a_fault": 0.5, "k_in_the_plane": [0.0, 0.0]}, "first_empty_level": {"shift_eV": -0.107, "share_near_a_fault": 0.58, "k_in_the_plane": [0.0, 0.0]}}, "agreement_on_the_narrowing": "The methods agree on the sign. They span 0.047, or 25% of their mean size."}, "rise_in_an_electron's_potential_energy_across_the_fault_towards_the_cation_face_eV": {"r2SCAN": -0.382, "HSE06": -0.409, "PBEsol": -0.356, "LDA": -0.352}, "at_the_fault_r2SCAN": {"energy_for_each_cell_of_the_plane_meV": 58.4, "area_of_that_cell_ang2": 8.78, "on_the_coarser_mesh_mJ_per_m2": 107, "expansion_along_the_normal_ang": 0.018, "before_relaxing_mJ_per_m2": 108, "layers_by_cubic_or_hexagonal_stacking": "hhhhhhhhhcccchhhhhhhhh", "nearest_inequivalent_atoms": [{"element": "Ga", "height_ang": -4.87, "stacking": "cubic", "neighbours_ang": "3 N at 1.946, 1 N at 1.954", "bader_charge_e": 1.66}, {"element": "N", "height_ang": -2.92, "stacking": "cubic", "neighbours_ang": "3 Ga at 1.947, 1 Ga at 1.954", "bader_charge_e": -1.65}, {"element": "Ga", "height_ang": -2.28, "stacking": "cubic", "neighbours_ang": "3 N at 1.947, 1 N at 1.954", "bader_charge_e": 1.65}, {"element": "N", "height_ang": -0.32, "stacking": "cubic", "neighbours_ang": "3 Ga at 1.947, 1 Ga at 1.954", "bader_charge_e": -1.65}, {"element": "Ga", "height_ang": 0.32, "stacking": "cubic", "neighbours_ang": "3 N at 1.947, 1 N at 1.954", "bader_charge_e": 1.65}, {"element": "N", "height_ang": 2.27, "stacking": "cubic", "neighbours_ang": "3 Ga at 1.947, 1 Ga at 1.954", "bader_charge_e": -1.65}, {"element": "Ga", "height_ang": 2.91, "stacking": "cubic", "neighbours_ang": "3 N at 1.947, 1 N at 1.954", "bader_charge_e": 1.66}, {"element": "N", "height_ang": 4.87, "stacking": "cubic", "neighbours_ang": "3 Ga at 1.947, 1 Ga at 1.954", "bader_charge_e": -1.66}]}, "perfect_crystal_r2SCAN": {"space_group": "P6_3mc (186)", "unstrained_cell_to_which_the_indices_refer": {"a_ang": 3.184, "b_ang": 3.184, "c_ang": 5.184, "alpha": 90.0, "beta": 90.0, "gamma": 120.0}, "bulk_modulus_at_fixed_shape_and_sites_GPa": 197, "unstrained_gap_eV": 2.37, "atoms": [{"element": "N", "neighbours_ang": "3 Ga at 1.946, 1 Ga at 1.953", "bader_charge_e": -1.67}, {"element": "Ga", "neighbours_ang": "3 N at 1.946, 1 N at 1.953", "bader_charge_e": 1.67}]}, "structure_r2SCAN": {"space_group": "R3m (160)", "cell_ang": [[3.184, 0.0, 0.0], [1.592, 2.757, 0.0], [-1.592, 0.919, 57.045]], "atoms_ang": ["Ga 0.000 0.000 -0.008", "N 1.592 2.757 1.944", "Ga 1.592 0.919 2.585", "N 1.592 0.919 4.537", "Ga 1.592 2.757 5.177", "N 1.592 2.757 7.129", "Ga 1.592 0.919 7.769", "N 1.592 0.919 9.721", "Ga 1.592 2.757 10.362", "N 1.592 2.757 12.314", "Ga 1.592 0.919 12.954", "N 1.592 0.919 14.906", "Ga 1.592 2.757 15.547", "N 1.592 2.757 17.499", "Ga 1.592 0.919 18.139", "N 1.592 0.919 20.091", "Ga 1.592 2.757 20.731", "N 1.592 2.757 22.684", "Ga 1.592 0.919 23.322", "N 1.592 0.919 25.277", "Ga 3.184 1.838 25.918", "N 3.184 1.838 27.872", "Ga 1.592 2.757 28.514", "N 1.592 2.757 30.468", "Ga 1.592 0.919 31.109", "N 1.592 0.919 33.063", "Ga 0.000 1.838 33.706", "N 0.000 1.838 35.658", "Ga 1.592 0.919 36.298", "N 1.592 0.919 38.250", "Ga 0.000 1.838 38.890", "N 0.000 1.838 40.842", "Ga 1.592 0.919 41.483", "N 1.592 0.919 43.435", "Ga 0.000 1.838 44.075", "N 0.000 1.838 46.027", "Ga 1.592 0.919 46.667", "N 1.592 0.919 48.619", "Ga 0.000 1.838 49.260", "N 0.000 1.838 51.212", "Ga 1.592 0.919 51.852", "N 1.592 0.919 53.804", "Ga 0.000 1.838 54.444", "N 0.000 1.838 56.397"]}, "run_times": ["r²SCAN relaxation of the perfect crystal, in the DFT code (4 atoms): 12 s on 8 vCPUs (AMD EPYC).", "r²SCAN relaxation of a fault, with single points of it and of the perfect crystal, in the DFT code (44 atoms): 153 s on 16 vCPUs (AMD EPYC).", "HSE06 single points on r²SCAN's structures, in the DFT code (44 atoms): 32 s on one H200.", "PBEsol search for the perfect crystal's volume, in the DFT code (4 atoms): 4 s on 8 vCPUs (AMD EPYC).", "PBEsol single points on r²SCAN's structures, in the DFT code (44 atoms): 73 s on 16 vCPUs (AMD EPYC).", "LDA search for the perfect crystal's volume, in the DFT code (4 atoms): 4 s on 8 vCPUs (AMD EPYC).", "LDA single points on r²SCAN's structures, in the DFT code (44 atoms): 67 s on 16 vCPUs (AMD EPYC).", "TASK single points on r²SCAN's structures, in the DFT code (44 atoms): 160 s on 16 vCPUs (AMD EPYC)."]}